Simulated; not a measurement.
{"formula": "Rb2LaDyS4", "space_group": "P2/m", "property": "relaxed structure and formation energy", "method": {"name": "r²SCAN+rVV10", "program": "our DFT code"}, "notes": ["A learned potential took the relaxation's first steps, and DFT finished it. No distortion of lower symmetry was looked for, except any that an order of spins or orbitals brings, so the crystal may be unstable against one.", "The hull is built from a list of measured and predicted phases of these elements, in the same method. Most of those were relaxed by a learned potential and then loosely by DFT, which in a few left the potential's cell as it was.", "A label such as Rb1 counts that element's sites, in the structure's order.", "The formation energy is relative to bcc Rb, double hcp La, hcp Dy (taken without spin, though weak 5d moments would lower that metal by about 20 meV per atom in r²SCAN with 4f frozen) and orthorhombic S₈.", "Our list of phases has no other structure of this formula, so none was compared.", "Dy is calculated as trivalent, with its 4f electrons held in the core, so their moment and levels are left out. Its PAW file is pslibrary's, regenerated with an added f projector that was set by agreement with VASP.", "Holding 4f in the core leaves false steps in formation energy from one lanthanide to the next. The energy above the hull mostly cancels these steps. A frozen 4f shell overstates the lanthanides' contraction. In our r²SCAN tests against measured cells, insulators' volumes were typically 2% too large with Pr or Nd and 1 to 2% too small with Dy to Tm, against 0.5% too large with Y, La or Lu.", "The gap in r²SCAN+rVV10 is usually too narrow, but the 4f levels that are left out, above all Pr's and Tb's, can really lie inside a wide gap, and make the real one narrower still."], "values": {"formation_energy_eV_per_atom": -2.174, "energy_above_hull_meV_per_atom": 12, "band_gap_eV": 2.71, "gap_is_direct": false, "least_direct_gap_eV": 2.72, "density_g_per_cm3": 4.36, "volume_Å3_per_atom": 28.61, "magnetic_order_without_4f_moments": "none", "dimensions_of_bonding": 3, "is_polar": false, "nearest_neighbours_Å": {"Dy–S": 2.77, "La–S": 2.88, "Rb–S": 3.29}, "neighbours": {"Rb1": "6 S (4 at 3.37 and 2 at 3.39 Å) [RbS₆ octahedron, angles 76 to 104°]", "Rb2": "6 S at 3.29 Å [RbS₆ octahedron, angles 75 to 105°]", "La": "6 S (4 at 2.88 and 2 at 2.90 Å) [LaS₆ octahedron, angles 83 to 97°]", "Dy": "6 S (2 at 2.77 and 4 at 2.79 Å) [DyS₆ octahedron, angles 84 to 96°]", "S1": "1 Dy at 2.77 Å, 2 La at 2.88 Å and 3 Rb (2 at 3.29 and 1 at 3.39 Å)", "S2": "2 Dy at 2.79 Å, 1 La at 2.90 Å and 3 Rb (1 at 3.29 and 2 at 3.37 Å)"}, "lowest_mixture_of_other_formulas": [{"formula": "RbDyS2", "space_group": "R-3m", "share_of_atoms": 0.5, "formation_energy_eV_per_atom": -2.182, "structure_is_from": "the Materials Project"}, {"formula": "RbLaS2", "space_group": "R-3m", "share_of_atoms": 0.5, "formation_energy_eV_per_atom": -2.191, "structure_is_from": "the Materials Project"}], "energy_above_that_mixture_meV_per_atom": 12}, "structure": {"cell": {"a": 7.224, "b": 4.164, "c": 7.979, "beta": 107.49}, "sites": [["Rb", "1a", 0, 0, 0], ["Rb", "1e", 0.5, 0.5, 0], ["La", "1f", 0, 0.5, 0.5], ["Dy", "1g", 0.5, 0, 0.5], ["S", "2m", 0.2454, 0, 0.6991], ["S", "2n", 0.2794, 0.5, 0.305]], "relaxed_in": "r²SCAN+rVV10", "before_relaxation": {"source": "a calculated one from the Alexandria database", "space_group": "P2/m", "cell": {"a": 7.281, "b": 4.2, "c": 8.067, "beta": 107.45}, "sites": [["Rb", "1a", 0, 0, 0], ["Rb", "1e", 0.5, 0.5, 0], ["La", "1f", 0, 0.5, 0.5], ["Dy", "1g", 0.5, 0, 0.5], ["S", "2m", 0.2434, 0, 0.6962], ["S", "2n", 0.2795, 0.5, 0.3073]]}}, "notes_on_the_results": {"notes": ["Through its 6 S, La shares edges with 2 La and 4 Dy. Through its 6 S, Dy shares edges with 4 La and 2 Dy. That count leaves out Rb.", "No moments survive from a start with parallel spins.", "The band gap is indirect, from Γ to the zone-boundary point k = (0.5, 0.5, −0.5). The least direct gap lies at Γ. Here k is in the reciprocal axes of the conventional cell."], "on_the_method": {"known_error": "On compounds with a large volume per atom in our tests, it missed measured formation enthalpies by 0.06 eV per atom and volumes by 1.7% on average. Its competing phases and elements may have used any of our builds. Put on one zero, their energies agreed within 0.13 meV per atom in nine of ten, but about one magnetic run in fifty ended in another state."}}, "run_times": {"relaxation_and_ground_state": ["The learned potential PET-OMat, first guess at the structure, which DFT may not use (8 atoms): 7 s on 4 vCPUs (Intel Xeon).", "Our DFT code, r²SCAN+rVV10 single point, 2 runs (8 atoms): 21 s (48 k-points, spin-polarised) and 28 s (168 k-points) on 4 vCPUs (Intel Xeon).", "Our DFT code, r²SCAN+rVV10 relaxation (8 atoms, 48 k-points, 4 steps): 23 s on 4 vCPUs (Intel Xeon).", "Our DFT code, r²SCAN+rVV10 single point with band energies (8 atoms, 48 k-points, bands at 96 k-points): 11 s on 16 vCPUs (Intel Xeon).", "Our DFT code, r²SCAN+rVV10 single point with band energies (8 atoms, 48 k-points, bands at 21 k-points): 19 s on 4 vCPUs (Intel Xeon).", "Together these used 9.5 vCPU-minutes."]}}